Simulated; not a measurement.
{"formula": "Nb5In", "space_group": "P4/mmm", "property": "Bader charges", "method": {"name": "r²SCAN, with Bader's analysis of the density", "program": "our DFT code", "known_error": "In our tests on over 100 crystals, our DFT code's and VASP's mean charges of an element differed by 0.01 e in the median, and by about 0.3 e at most, in perchlorates, where our DFT code's match a calculation with all the electrons."}, "notes": ["Sites are numbered by element in the order of the structure's list, and are given only where an element's atoms differ by 0.05 e or more.", "A Bader charge is not an oxidation state: in a salt it's usually smaller, and in an alloy it also counts how the atoms share the space.", "Our own script averages the atoms' charges, and gives any maximum of the density on a bond between two like atoms of a non-metal or metalloid to those atoms.", "Electrons between the atoms, as in an electride, count as an atom's unless the density has a maximum there."], "values": {"mean_charges_e": {"Nb": 0.12, "In": -0.6}, "charges_of_unlike_sites_e": {"Nb1": 0.12, "Nb2": 0.21, "Nb3": 0.03}, "mean_basin_volumes_Å3": {"Nb": 18.1, "In": 21.2}}, "structure": {"cell": {"a": 3.416, "c": 9.558}, "sites": [["Nb", "1a", 0, 0, 0], ["Nb", "2g", 0, 0, 0.3218], ["Nb", "2h", 0.5, 0.5, 0.1696], ["In", "1d", 0.5, 0.5, 0.5]], "relaxed_in": "r²SCAN", "starting_structure": "a calculated one from the Alexandria database"}, "ground_state": {"method": "r²SCAN", "program": "our DFT code", "energy_above_hull_meV_per_atom": 15, "magnetic_order": "none"}, "run_times": {"this_property": ["Our DFT code, r²SCAN single point with Bader charges (6 atoms, 768 k-points): 18 s on 4 vCPUs (AMD EPYC)."]}}